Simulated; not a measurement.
{"formula": "BaSrCuAl", "space_group": "R3m", "property": "magnetic moments under pressure", "method": {"name": "r²SCAN+rVV10, from cells of slightly less and more volume with the shape and atoms relaxed, at 0 K", "program": "dft", "known_error": "In our tests of r²SCAN on three strongly magnetic metals, the net moment's fall with pressure was within 12% of the measured one in two of them, but three times too small in YFe₂, and in 29 crystals whose d ln m/d ln V was 1 or more, another meta-GGA found no magnetic order in half, and typically differed by a factor of two in the rest."}, "notes": ["Its molecules, chains or layers are only weakly bound to one another, so the modulus, and any slope per GPa, is rough."], "caution": "The crystal's structure or ground state is in some doubt; see the notes after the results.", "values": {"log_moment_slope_with_log_volume": -5.37, "hydrostatic_bulk_modulus_GPa": 15.8}, "structure": {"cell": {"a": 4.415, "c": 25.3}, "sites": [["Ba", "3a", 0, 0, 0], ["Sr", "3a", 0, 0, 0.1746], ["Cu", "3a", 0, 0, 0.4252], ["Al", "3a", 0, 0, 0.7578]], "relaxed_in": "r²SCAN+rVV10", "starting_structure": "a calculated one from the Alexandria database"}, "ground_state": {"method": "r²SCAN+rVV10", "program": "dft", "energy_above_hull_meV_per_atom": 90, "magnetic_order": "ferromagnetic", "kind_of_order_is_decided_in_this_method": false}, "notes_on_the_results": {"notes": ["With 2% less and more volume (steps of 0.02 in ln V), and the shape and atoms relaxed, in the same magnetic order, the pressure changes by +0.34 and −0.29 GPa, which is a bulk modulus of 15.8 GPa. Each 1% of volume changes a by 0.30% and c by 0.41%.", "The integral of the spin density's size, which is 0.18 μB per atom, changes by +10.14% when squeezed and by −11.32% when stretched, so d ln m/d ln V is −5.37. The net moment changes by +0.065 and −0.070 μB per formula unit.", "The remaining notes are on the crystal's structure and ground state.", "The magnetic order is undecided, since no order with opposed spins was tried. DFT often gives a metal weak moments that the real one lacks, so this one's may not be real."]}, "run_times": {"this_property": ["r²SCAN+rVV10 relaxation in a fixed cell, 7 runs (4 atoms, 1,728 k-points, spin-polarised): from 32 s to 83 s (both of those: 1 step) on 16 vCPUs, summing to 6.0 min."]}}